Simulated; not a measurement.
{"formula": "RbMn2PuBr8", "space_group": "P-3", "property": "magnetic ground state among collinear orders", "method": {"name": "r²SCAN+U+rVV10 (U = 1.7 eV on Mn)", "program": "dft", "known_error": "On oxides and halides with a U in our tests, it told rightly whether a magnet has a net moment or is an antiferromagnet in 158 of 184, missed measured ordered moments by 0.3 μB on average, and gave an order to 10 of 11 that really have none."}, "notes": ["The moments are spins alone, and a site's is that within a sphere whose radius is about 0.4 of its atom's shortest bond.", "A label such as Br1 counts that element's sites, in the structure's order.", "The values with spin–orbit coupling rest on a further run, with no atom moved and the spins started along c. All the others leave it out. A small change in an actinide's spin doesn't show that the coupling matters little.", "A partly filled 5f shell has several states in r²SCAN, and a calculation can end in one that is up to 0.1 eV per atom above the lowest, with another gap and another ranking of the magnetic orders.", "The moments on plutonium are the spins alone, without the orbital moment, which opposes the spin and is usually as large or larger. The real moments on plutonium, and their order, may be quite different, or they may vanish. With five 5f electrons plutonium's real moment is about 1 μB at most, and with six it is zero, so a larger spin here doesn't mean a larger real moment.", "r²SCAN puts the filled 5f levels of plutonium too high and the empty ones too low, so the real gap may be much wider than r²SCAN's, as it was by 1.5 to 2 eV in our tests of three dioxides.", "With spin–orbit coupling a gap in r²SCAN+U+rVV10 is usually too narrow, so it needn't be nearer the real one than the gap without."], "caution": "Some of these results are doubtful; see the notes after them.", "values": {"magnetic_order": "antiferromagnetic", "kind_of_order_is_decided_in_this_method": false, "net_moment_μB_per_formula_unit": 0.0, "site_moments_μB": {"Mn": [4.36, -4.36], "Pu": [4.82, -4.82], "Br1": [0.03, -0.03], "Br2": [0.03, -0.03, 0.0]}, "with_spin_orbit": {"sizes_of_spin_moments_μB": {"Mn": 4.36, "Pu": 4.65}}, "without_it_on_the_same_k_points": {"sizes_of_spin_moments_μB": {"Mn": 4.36, "Pu": 4.82}}, "list_of_orders": [{"order": "parallel spins", "energy_meV_per_magnetic_atom": 0}, {"order": "spins opposed in 1/3 of the Mn–Pu pairs at 4.74 Å and 2/3 of the Mn–Mn pairs at 6.17 Å", "energy_meV_per_magnetic_atom": 0.2}, {"order": "the ground state's order (spins opposed in 1/3 of the Mn–Pu pairs at 4.74 Å and 1/3 of the Mn–Mn pairs at 6.17 Å)", "energy_meV_per_magnetic_atom": 0.3}, {"order": "Mn opposed to Pu (spins opposed in all of the Mn–Pu pairs at 4.74 Å and none of the Mn–Mn pairs at 6.17 Å)", "energy_meV_per_magnetic_atom": 10.6}]}, "structure": {"cell": {"a": 6.816, "c": 10.015}, "sites": [["Rb", "1a", 0, 0, 0], ["Mn", "2d", "1/3", "2/3", 0.2379], ["Pu", "1b", 0, 0, 0.5], ["Br", "2d", "1/3", "2/3", -0.0041], ["Br", "6g", 0.0213, 0.3414, 0.6767]], "relaxed_in": "r²SCAN+U+rVV10 (U = 1.7 eV on Mn)", "starting_structure": "a calculated one from the Alexandria database"}, "ground_state": {"method": "r²SCAN+U+rVV10", "program": "dft", "energy_above_hull_meV_per_atom": 97}, "notes_on_the_results": {"notes": ["The lowest orders lie so close that the rougher and the final runs rank them differently, so the kind of order isn't decided.", "By their coarse meshes of k-points, the list's energies can be several meV off.", "Spins are opposed in 1/3 of the Mn–Pu pairs at 4.73 Å and in 1/3 of the Mn–Mn pairs at 6.18 Å. The spins form alternating (101) layers, 5.1 Å apart.", "This is the lowest state found from 12 collinear starts. The list's distances and energies, per Mn or Pu atom, are from rougher runs with fewer k-points, on the structure relaxed from parallel spins. With the two compared states relaxed and with the full k-points, this state lies 1.2 meV per Mn or Pu atom below parallel spins. The list leaves out further states, from +0.4 up.", "In its magnetic order, a distortion strains the crystal by up to 0.2% and shifts atoms by up to 0.01 Å, which is averaged out in the structure that is given."]}}